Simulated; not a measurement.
{"formula": "Bi2Fe4O9", "space_group": "Pbam", "property": "relaxed structure and ground state", "method": {"name": "rVV10", "program": "VASP 6.6.1", "in_general": "The crystal is relaxed with density functional theory in VASP, a plane-wave PAW code, using rVV10, a nonlocal van der Waals functional, with spin. DFT starts from a learned potential's guess (PET-MAD or PET-OMat) where that lies near the starting structure, and from the starting structure too where the guess goes far. A few collinear magnetic orders are tried wherever a moment survives, and the relaxation keeps the starting symmetry unless such an order lowers it. All this is at 0 K, for perfectly ordered crystals, without zero-point energy, spin–orbit coupling or a Hubbard U. VASP gives the energies, forces and stresses, and our own optimiser moves the atoms and the cell, with the stress corrected for the finite cutoff.", "caveats": ["Spin–orbit coupling, which is left out, may narrow or close this gap. In our tests on 266 insulators with bismuth, pooled over methods from PBE and r²SCAN to hybrids and G₀W₀, it took 0.45 eV off the gap in the median, and up to 1.7.", "This functional's exchange is a GGA's, which makes a magnetic insulator's gap far too narrow, or closes it. In our test rev-vdW-DF2 gave NiCl₂ 1.0 eV, where HSE06 gave 4.2."]}, "notes": ["This functional's exchange is a GGA's, which makes a magnetic insulator's gap far too narrow, or closes it. In our test rev-vdW-DF2 gave NiCl₂ 1.0 eV, where HSE06 gave 4.2."], "structure": {"cell": {"a": 8.013, "b": 8.577, "c": 6.035}, "sites": [["Bi", "4g", 0.1735, 0.3261, 0], ["Fe", "4e", 0, 0, 0.2607], ["Fe", "4h", 0.1502, 0.6642, 0.5], ["O", "2d", 0, 0.5, 0.5], ["O", "4g", 0.154, 0.0682, 0], ["O", "4h", 0.1364, 0.0926, 0.5], ["O", "8i", 0.1267, 0.7959, 0.2455]], "relaxed_in": "rVV10", "starting_structure": "a measured one from the Crystallography Open Database", "before_relaxation": {"space_group": "Pbam", "cell": {"a": 7.905, "b": 8.428, "c": 6.005}, "sites": [["Bi", "4g", 0.1761, 0.3285, 0], ["Fe", "4e", 0, 0, 0.257], ["Fe", "4h", 0.149, 0.666, 0.5], ["O", "2d", 0, 0.5, 0.5], ["O", "4g", 0.143, 0.085, 0], ["O", "4h", 0.137, 0.082, 0.5], ["O", "8i", 0.127, 0.802, 0.243]]}}, "values": {"volume_Å3_per_atom": 13.83, "density_g_per_cm3": 6.29, "formation_energy_eV_per_atom": -1.391, "band_gap_eV": 0.54, "least_direct_gap_eV": 0.55, "magnetic_order": "antiferromagnetic", "net_spin_moment_μB_per_formula_unit": 0.0, "largest_atomic_spin_moment_μB": 3.44}, "measured": ["Measured at an unlisted temperature: a = 7.905 Å, b = 8.428 Å and c = 6.005 Å (Niizeki and Wachi, Zeitschrift für Kristallographie 127, 173, 1968; COD 9008148). The relaxed volume is 3.7% larger. In the measured cell, the relaxed fractional coordinates put every atom within 0.17 Å of its measured place."], "notes_on_the_results": {"notes": ["Relaxed Bi₂Fe₄O₉: space group Pbam, 30 atoms in the primitive cell, 13.83 Å³ per atom, 6.29 g/cm³", "Neighbours: Bi has 6 O (3 at 2.20 to 2.22, 1 at 2.49 and 2 at 3.01 Å). Fe1 has 6 O (2 at 1.98, 2 at 2.03 and 2 at 2.08 Å) [FeO₆ octahedron, angles 82 to 96°]. Fe2 has 4 O (1 at 1.82, 1 at 1.85 and 2 at 1.92 Å) [FeO₄ tetrahedron, angles 107 to 113°]. O1 has 2 Fe at 1.85 Å (180° apart). O2 has 2 Fe at 2.08 Å and 2 Bi at 2.22 and 2.49 Å. O3 has 3 Fe (1 at 1.82 and 2 at 1.98 Å). O4 has 2 Fe at 1.92 and 2.03 Å and 2 Bi at 2.20 and 3.01 Å. The shortest Fe–Fe distance is 2.89 Å and Bi–Fe 3.40 Å.", "DFT ends in this structure both from the starting structure and from a learned potential's guess.", "Formation energy: −1.391 eV per atom, from rhombohedral Bi (space group R-3m), ferromagnetic bcc Fe (space group Im-3m) and O₂ molecules.", "Magnetism: antiferromagnetic, with no net moment. Spins are parallel out to 2.89 Å, and opposed in all of the Fe1–Fe1 pairs at 3.15 Å and in all of the Fe1–Fe2 pairs at 3.45 Å. The spins form alternating (001) layers, 1.4 to 3.1 Å apart. The pairs that O bridges at over 140° are Fe–O–Fe at 3.70 Å (180°), all parallel. The moments within atomic spheres, whose radii are about 0.4 of each atom's shortest bond and so grow with it, are Fe1 ±3.44, Fe2 ±3.22, O1 ±0.32, O4 ±0.04 μB.", "This is the lowest state found from 45 collinear starts. On one structure close to the final one, rougher runs with fewer k-points give the states these energies in meV per Fe, by the share of pairs that are opposed: this order (none of Fe1–Fe1 at 2.88 Å, all at 3.14 Å, all of Fe1–Fe2 at 3.45 Å, none of Fe2–Fe2 at 3.70 Å, none of Fe1–Fe2 at 5.55 Å and all at 5.60 Å), −287; none of Fe1–Fe1 at 2.88 Å, none at 3.14 Å, all of Fe1–Fe2 at 3.45 Å, none of Fe2–Fe2 at 3.70 Å, all of Fe1–Fe2 at 5.55 Å and all at 5.60 Å, −270; all of Fe1–Fe1 at 2.88 Å, all at 3.14 Å, half of Fe1–Fe2 at 3.45 Å, all of Fe2–Fe2 at 3.70 Å, half of Fe1–Fe2 at 5.55 Å and half at 5.60 Å, −220; parallel (1.2 to 3.3 μB on Fe), 0. With each relaxed and with the full k-points, this state lies 168 meV per Fe below parallel spins. The list leaves out further states, from −149 up.", "Band gap (rVV10): 0.54 eV, indirect. The least direct gap is 0.55 eV. That is in the zone of the magnetic cell, which is twice as large as the crystal's primitive cell and folds its bands. Spin–orbit coupling, which is left out, may narrow or close this gap. In our tests on 266 insulators with bismuth, pooled over methods from PBE and r²SCAN to hybrids and G₀W₀, it took 0.45 eV off the gap in the median, and up to 1.7."]}, "run_times": {"this_calculation": ["The learned potential PET-OMat, first guess at the structure, which DFT may not use (30 atoms): 10 s on 4 vCPUs (AMD EPYC).", "VASP, rVV10 single point, 58 runs: from 2.5 min (30 atoms, 54 k-points, light settings) to 7.7 h (60 atoms, 24 k-points, spin-polarised, light settings) on 32 vCPUs, summing to 38 h.", "The learned potential PET-OMat, finite-difference Hessian to precondition DFT's relaxation, 12 runs: from 10 s (30 atoms) to 24 s (60 atoms) on 4 vCPUs, summing to 3.0 min.", "VASP, rVV10 relaxation, 12 runs (spin-polarised): from 26 min (30 atoms, 48 k-points, 3 steps) to 4.0 h (60 atoms, 16 k-points, 10 steps) on 32 vCPUs, summing to 18 h.", "VASP, rVV10 single point with band energies (60 atoms, 24 k-points, bands at 81 k-points, spin-polarised): 5.9 h on 32 vCPUs (AMD EPYC).", "Together these used 1998 vCPU-hours."]}}